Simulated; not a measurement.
{"formula": "Y4C2SbS", "space_group": "P-6m2", "property": "electric field gradients and quadrupole couplings", "method": {"name": "r²SCAN", "program": "dft", "known_error": "In our tests on 74 crystals, 83 quadrupole couplings of various elements lay typically 10% from the measured ones, and within 25% four times in five, though small ones can be far off."}, "notes": ["The gradients are for atoms at rest. Vzz is the tensor's principal value of largest size. A coupling is the size of eQVzz/h, for the isotope's tabulated quadrupole moment Q (Stone, IAEA, INDC(NDS)-0833, 2021). A site's number counts its element's sites in the structure's order.", "Spin–orbit coupling is left out, which can move the gradients at and beside Sb. In our tests it moved some heavy elements' by next to nothing, and Bi's in Bi₂Se₃ by over half."], "caution": "Some of these results are doubtful; see the notes after them.", "values": {"sites": {"Y1": {"Vzz_1e21_V_per_m2": -0.07, "asymmetry": 0.0}, "Y2": {"Vzz_1e21_V_per_m2": 1.38, "asymmetry": 0.0}, "C": {"Vzz_1e21_V_per_m2": 0.34, "asymmetry": 0.0}, "Sb": {"Vzz_1e21_V_per_m2": -33.8, "asymmetry": 0.0, "Vzz_axis": "along c", "isotope": "121Sb", "quadrupole_coupling_size_MHz": 444, "highest_NQR_line_MHz": 133}, "S": {"Vzz_1e21_V_per_m2": 1.62, "asymmetry": 0.0, "isotope": "33S", "quadrupole_coupling_size_MHz": 2.71, "highest_NQR_line_MHz": 1.36}}}, "structure": {"cell": {"a": 3.7, "c": 13.945}, "sites": [["Y", "2g", 0, 0, 0.3654], ["Y", "2h", "1/3", "2/3", 0.174], ["C", "2i", "2/3", "1/3", 0.268], ["Sb", "1a", 0, 0, 0], ["S", "1d", "1/3", "2/3", 0.5]], "relaxed_in": "r²SCAN", "starting_structure": "a calculated one from the Open Quantum Materials Database"}, "ground_state": {"method": "r²SCAN", "program": "dft", "energy_above_hull_meV_per_atom": 75, "magnetic_order": "none"}, "notes_on_the_results": {"notes": ["By Löwdin's projections, Sb's p orbital along the axis of Vzz holds 1.43 electrons, and the two across it 1.11 each on average. These counts move charge from anions to cations, so they compare only between sites with like neighbours, and to about 0.03 electron. In our tests such counts followed large changes of a gradient, but not always those of about 10%.", "At Y1, Y2, C and S, a coarser mesh of k-points may change the gradient by up to a quarter, or by 0.04 × 10²¹ V/m² where it is small."]}, "run_times": {"this_property": ["r²SCAN single point with electric field gradients (8 atoms, 2,904 k-points): 13 s on 16 vCPUs (AMD EPYC).", "r²SCAN single point with electric field gradients (8 atoms, 1,445 k-points): 19 s on 4 vCPUs (AMD EPYC).", "r²SCAN single point (8 atoms, 676 k-points): 12 s on 4 vCPUs (AMD EPYC).", "Together these used 5.5 vCPU-minutes."]}}